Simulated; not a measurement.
{"formula": "BaHgSiS4", "space_group": "Ama2", "property": "effective masses", "method": {"name": "r²SCAN+rVV10 without spin–orbit coupling or phonons, as the bare bands' conductivity masses, averaged over each edge's carriers at 300 K", "program": "The DFT code and BoltzTraP2 26.3.1", "known_error": "In our tests against HSE06 with spin–orbit coupling, r²SCAN's mean masses were 8% off for the electrons of 12 semiconductors and 13% off for the holes of nine, which were mostly too light."}, "notes": ["A carrier's mass is the harmonic mean over directions.", "The distance to the next band is the least at one k-point, among the states within 0.1 eV of the edge.", "Coordinates of k are in the reciprocal axes of the conventional cell.", "The remaining notes are on the crystal's structure and ground state.", "The gap in r²SCAN+rVV10 is typically 20 to 30% too narrow, by our tests."], "caution": "Some of these results are doubtful; see the notes after them.", "values": {"electron_mass_mₑ": 1.9, "electron_masses_by_direction_mₑ": {"along c": 0.84, "along b": 4.6, "along a": 5.0}, "electron_density_of_states_mass_mₑ": 4.0, "effective_density_of_conduction_states_at_300_K_per_cm3": 2e+20, "conduction_bottom_at": "zone-boundary point k = (0, 0.5, 0.5)", "distance_to_the_next_conduction_band_eV": 0.11, "hole_mass_mₑ": 0.85, "hole_masses_by_direction_mₑ": {"along b": 0.42, "along c": 1.2, "along a": 4.0}, "hole_density_of_states_mass_mₑ": 1.2, "effective_density_of_valence_states_at_300_K_per_cm3": 3.1e+19, "valence_top_at": "zone-boundary point k = (0, 1, 0)", "distance_to_the_next_valence_band_eV": 0.0}, "structure": {"cell": {"a": 10.734, "b": 10.487, "c": 6.416}, "sites": [["Ba", "4a", 0, 0, 0], ["Hg", "4b", 0.25, 0.1753, 0.4373], ["Si", "4b", 0.25, 0.2874, 0.9787], ["S", "4b", 0.25, 0.112, 0.8009], ["S", "4b", 0.25, 0.4368, 0.7608], ["S", "8c", 0.0903, 0.2787, 0.1776]], "relaxed_in": "r²SCAN+rVV10", "starting_structure": "a calculated one, made by putting other elements into a structure from the Materials Project or the Crystallography Open Database and relaxing it with the learned potential PET-OMat"}, "ground_state": {"method": "r²SCAN+rVV10", "program": "dft", "energy_above_hull_meV_per_atom": 0, "magnetic_order": "none"}, "notes_on_the_results": {"notes": ["HSE06 puts the conduction bottom at Γ, so the electrons' masses may differ from these."]}, "run_times": {"this_property": ["r²SCAN+rVV10 single point with band energies, 6 runs (14 atoms, 32 k-points): from 18 s (bands at 32 k-points) to 46 s (bands at 320 k-points) on 16 vCPUs (Intel Xeon), summing to 3.0 min.", "BoltzTraP2, band interpolation and Boltzmann transport (14 atoms, 6 bands, 572 irreducible k-points): 14 s on 4 vCPUs (AMD EPYC).", "Together these used 49 vCPU-minutes."]}}